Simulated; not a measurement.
{"formula": "CsSb", "space_group": "P2_1/c", "property": "relaxed structure and formation energy", "method": {"name": "r²SCAN+rVV10", "program": "dft"}, "notes": ["A learned potential took the relaxation's first steps, and DFT finished it. No distortion of lower symmetry was looked for, except any that an order of spins or orbitals brings, so the crystal may be unstable against one.", "The values with spin–orbit coupling rest on a further run, with no atom moved. All the others leave it out.", "The hull is built from a list of measured and predicted phases of these elements, in the same method. Most of those were relaxed by a learned potential and then loosely by DFT, which in a few left the potential's cell as it was.", "A label such as Cs1 counts that element's sites, in the structure's order.", "The formation energy is relative to bcc Cs and rhombohedral Sb.", "Without spin–orbit coupling, a narrow gap in r²SCAN+rVV10 of a compound of Sb, Te, Hg or Tl can be too wide as well as too narrow."], "structure": {"cell": {"a": 15.147, "b": 7.346, "c": 14.289, "beta": 114.04}, "sites": [["Cs", "4e", 0.1082, 0.1946, 0.4765], ["Cs", "4e", 0.1607, 0.5848, 0.6816], ["Cs", "4e", 0.3462, 0.6307, 0.0397], ["Cs", "4e", 0.3756, 0.137, 0.8675], ["Sb", "4e", 0.0697, 0.6975, 0.3688], ["Sb", "4e", 0.0939, 0.0725, 0.7344], ["Sb", "4e", 0.4038, 0.1114, 0.1501], ["Sb", "4e", 0.4346, 0.6548, 0.8085]], "relaxed_in": "r²SCAN+rVV10", "before_relaxation": {"source": "a measured one from the Crystallography Open Database", "space_group": "P2_1/c", "cell": {"a": 15.194, "b": 7.34, "c": 14.322, "beta": 113.66}, "sites": [["Cs", "4e", 0.1118, 0.1899, 0.4754], ["Cs", "4e", 0.158, 0.5858, 0.679], ["Cs", "4e", 0.3516, 0.6432, 0.037], ["Cs", "4e", 0.369, 0.1214, 0.8578], ["Sb", "4e", 0.0711, 0.6923, 0.3679], ["Sb", "4e", 0.0907, 0.0762, 0.731], ["Sb", "4e", 0.4074, 0.1295, 0.146], ["Sb", "4e", 0.4312, 0.6351, 0.802]]}}, "values": {"formation_energy_eV_per_atom": -0.624, "energy_above_hull_meV_per_atom": 0, "cohesive_energy_eV_per_atom": 2.41, "band_gap_eV": 0.76, "gap_is_direct": true, "least_direct_gap_eV": 0.76, "density_g_per_cm3": 4.66, "volume_Å3_per_atom": 45.38, "magnetic_order": "none", "formation_energy_with_spin_orbit_eV_per_atom": -0.627, "band_gap_with_spin_orbit_eV": 0.73, "least_direct_gap_with_spin_orbit_eV": 0.73, "dimensions_of_bonding": 3, "is_polar": false, "nearest_neighbours_Å": {"Sb–Sb": 2.85, "Cs–Sb": 3.78}, "neighbours": {"Cs1": "8 Sb at 3.79 to 4.56 Å and 4 Cs at 3.94 to 4.60 Å", "Cs2": "8 Sb at 3.82 to 4.48 Å and 5 Cs at 3.94 to 4.74 Å", "Cs3": "7 Sb at 3.78 to 4.51 Å and 6 Cs at 4.11 to 4.74 Å", "Cs4": "8 Sb at 3.79 to 4.60 Å and 5 Cs at 4.23 to 4.63 Å [1 more Sb at 5.25 Å]", "Sb1": "2 Sb at 2.86 and 2.89 Å (112° apart) and 7 Cs at 3.82 to 4.20 Å [1 more Cs at 4.56 Å]", "Sb2 and Sb4": "2 Sb at 2.85 to 2.89 Å (115° apart) and 6 Cs at 3.78 to 4.07 Å [more Cs from 4.48 Å]", "Sb3": "2 Sb at 2.85 and 2.88 Å (113° apart) and 8 Cs at 3.79 to 4.51 Å"}, "lowest_mixture_of_other_formulas": [{"formula": "Cs5Sb4", "space_group": "C2/m", "share_of_atoms": 0.675, "formation_energy_eV_per_atom": -0.626, "structure_is_by_analogy": true}, {"formula": "Cs5Sb8", "space_group": "P2_1/c", "share_of_atoms": 0.325, "formation_energy_eV_per_atom": -0.5, "structure_is_from": "the Materials Project"}], "energy_above_that_mixture_meV_per_atom": -38}, "measured": ["Measured at an unlisted temperature: a = 15.194 Å, b = 7.340 Å, c = 14.322 Å and β = 113.66° (Emmerling et al., Zeitschrift für anorganische und allgemeine Chemie 628, 559, 2002; COD 1536713). The relaxed volume is 0.8% smaller. In the measured cell, the relaxed fractional coordinates put every atom within 0.18 Å of its measured place.", "Measured on CsSb (P212121): band gap 0.8 eV.", "Measured on CsSb (P212121): density 4.58 g/cm³ (X-ray).", "Measured: volume 45.71 Å³/atom (diffraction)."], "notes_on_the_results": {"notes": ["Another structure of this formula, a measured one (COD 7221397) in space group P2_12_12_1, lies 3 meV per atom above the crystal, which counts as a tie, and its volume is about 2% larger.", "The relaxed crystal is itself among the listed phases, one from the Materials Project, and the Materials Project or the COD lists a sample in its space group.", "No moments survive from a start with parallel spins.", "The band gap is direct, at Γ."], "on_the_method": {"known_error": "On compounds with a large volume per atom in our tests, it missed measured formation enthalpies by 0.06 eV per atom and volumes by 1.7% on average. Its competing phases and elements may have used any of our builds. Put on one zero, their energies agreed within 0.13 meV per atom in nine of ten, but about one magnetic run in fifty ended in another state."}}, "run_times": {"relaxation_and_ground_state": ["The learned potential PET-MAD, first guess at the structure, which DFT may not use (32 atoms): 7 s on 4 vCPUs (AMD EPYC).", "r²SCAN+rVV10 single point, 2 runs (32 atoms): 17 s (9 k-points, spin-polarised) and 17 s (12 k-points) on 16 vCPUs (Intel Xeon).", "r²SCAN+rVV10 relaxation, 2 runs (32 atoms): 22 s (32 k-points, 2 steps) and 45 s (12 k-points, 7 steps) on 16 vCPUs (Intel Xeon).", "r²SCAN+rVV10 single point with band energies, 2 runs (32 atoms, 24 k-points): 17 s (bands at 5 k-points) and 96 s (bands at 55 k-points) on 16 vCPUs (Intel Xeon).", "r²SCAN+rVV10+SOC single point with band energies (32 atoms, 12 k-points, bands at 11 k-points): 85 s on 16 vCPUs (Intel Xeon).", "Together these used 80 vCPU-minutes."]}}